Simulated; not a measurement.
{"formula": "Ag2Cr3NbS8", "space_group": "P222_1", "property": "refractive index and optical absorption", "method": {"name": "r²SCAN by independent particles, moved to HSE06's gap, without excitons, local fields, phonons or spin–orbit coupling", "program": "dft", "known_error": "We have no test on magnets, and in our tests on 54 other crystals with direct gaps over 1.2 eV, it missed the refractive index measured below the gap by 3% on average."}, "notes": ["HSE06 can open a false gap in a magnetic chalcogenide, pnictide or intermetallic compound of V, Cr, Fe, Co or Ni that is really a metal, or make a real gap far too wide: in one of our tests three times the measured one.", "The onsets share the error of HSE06's gap. In our tests on 44 magnetic insulators of 3d metals, HSE06 missed the measured gap, mostly an edge of absorption, by 0.7 eV on average, and was usually too wide.", "The remaining notes are on the crystal's structure and ground state.", "r²SCAN can choose the wrong magnetic order, or give one to a crystal that really has none."], "caution": "Some of these results are doubtful; see the notes after them.", "values": {"refractive_index_at_long_wavelengths": 3.57, "electronic_permittivity": 12.8, "refractive_index_at_589_nm": 3.12, "refractive_index_at_589_nm_by_polarisation": {"along a": 3.12, "along b": 3.18, "along c": 3.06}, "birefringence_at_long_wavelengths": 0.177, "birefringence_at_589_nm": 0.119, "abbe_number": null, "onset_of_direct_absorption_at_1_per_μm_eV": 0.78, "onset_above_band_gap_eV": 0.09, "onset_of_direct_absorption_at_10_per_μm_eV": 1.29, "direct_absorption_at_589_nm_per_μm": 24, "efficiency_of_an_ideal_solar_cell_0.5_μm_thick_by_direct_absorption_percent": 21.5}, "structure": {"cell": {"a": 7.217, "b": 7.299, "c": 10.254}, "sites": [["Ag", "4e", 0.2332, 0.2407, 0.3776], ["Cr", "2a", 0.2544, 0, 0], ["Cr", "2b", 0.2567, 0.5, 0], ["Cr", "2c", 0, 0.7513, 0.25], ["Nb", "2d", 0.5, 0.7299, 0.25], ["S", "4e", 0.0391, 0.2514, 0.9837], ["S", "4e", 0.2441, 0.4833, 0.7622], ["S", "4e", 0.25, 0.0282, 0.7636], ["S", "4e", 0.4816, 0.2491, 0.989]], "relaxed_in": "r²SCAN", "starting_structure": "a calculated one from the Materials Project"}, "ground_state": {"method": "r²SCAN", "program": "dft", "energy_above_hull_meV_per_atom": 10, "magnetic_order": "antiferromagnetic"}, "notes_on_the_results": {"notes": ["Every transition is moved up by 0.39 eV, which makes the least direct gap 0.68 eV, as in HSE06. That is also its band gap.", "The transition across r²SCAN's least direct gap is weak: its Kane energy 2|p|²/m is 0.13 eV, as a mean over polarisations (0.40 along a, 0.00 along b and 0.00 along c). The first transition at that point whose mean Kane energy is 1 eV or more lies 1.99 eV higher.", "Some polarisation reaches 1 per μm at 0.70 eV, and at 0.90 eV all of them do, a spread of 0.20 eV. By axis, it is first reached at 0.70 eV along a, 0.90 eV along b and 0.83 eV along c.", "Up to 8 eV, the mean ε₂, smoothed by 0.1 eV, has peaks of 9.9 at 1.5 eV, 11 at 3.0 eV and 9.1 at 4.5 eV.", "Light of 589 nm lies above the direct gap, so the index there is the real part of a complex one, which we haven't tested and which can change fast with the wavelength. The mean index rises by 0.0207 from 656 to 486 nm, for an Abbe number of 102.3, which doesn't count, since the crystal absorbs at or near those wavelengths.", "Sunlight (AM1.5G) offers 61.0 mA/cm² above the band gap of 0.68 eV, of which a film 500 nm thick on a mirror, with no reflection at its front, absorbs 57.3. With only the radiative loss of a perfect absorber with that gap, a film's efficiency would be 21.5%. That is as uncertain as the absorption near the edge.", "The shift exceeds the gap that it corrects, so the strength of the absorption near the edge is uncertain. Where that absorption is strong, the index is uncertain too, even at long wavelengths. In a magnet one shift for all transitions is crude, and those within an ion's own shell, which colour many such crystals, are missing.", "The remaining notes are on the crystal's structure and ground state.", "Calculated moments can open a gap as narrow as this crystal's in one that is really a metal, as r²SCAN's do in TaSe₂, though a real gap may also be wider."]}, "run_times": {"this_property": ["HSE06 single point with band energies, 3 runs (56 atoms, 4 k-points, spin-polarised): from 3.2 min (bands at 4 k-points) to 3.4 min (bands at 7 k-points) on 32 vCPUs (AMD EPYC), summing to 9.8 min.", "PBEsol+U single point, 6 runs (56 atoms, 4 k-points, spin-polarised): 43 to 70 s each on 4 vCPUs (AMD EPYC), summing to 5.1 min.", "PBEsol+U search for the lowest filling of the orbitals (56 atoms, 4 k-points, spin-polarised, light settings): 7.1 min on 4 vCPUs (AMD EPYC).", "r²SCAN single point with independent-particle optics (56 atoms, 36 k-points, 18-point k-mesh for the optics, 570 bands, k·p interpolation between the k-points, spin-polarised): 5.5 min on 16 vCPUs (AMD EPYC).", "r²SCAN single point with independent-particle optics (56 atoms, 36 k-points, 1 k-point for the optics, 146 empty bands, spin-polarised): 3.6 min on 16 vCPUs (AMD EPYC).", "Together these used 8.5 vCPU-hours."]}}